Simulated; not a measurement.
{"material": "amorphous SiO₂/largely crystalline HfO₂ with an oxide layer of 75% Ca and 25% Sr", "family": "dipole layers between amorphous silica and largely crystalline hafnia", "design": {"dopant": "Sr", "codopant": "Ca", "share": 75}, "added_cations_1e14_per_cm2": {"Ca": 5.44, "Sr": 1.81}, "method": "Learned potentials made this structure. NEP89 quenched the two films, and PET-MAD relaxed them, and then, with every mass set to 25 u, melted the middle of the stack at 5000 K, held it at 3200 K for 4.5 ps, cooled it to 1400 K in 9 ps and then to 100 K, and relaxed it. r²SCAN at 500 eV (PAW, Γ point, dipole correction) then relaxed it for up to 12 steps, towards 0.12 eV/Å. Atoms tagged 0 stayed where the potentials put them, and those tagged 2 moved as one body. The undoped stacks' and crystalline oxides' values were calculated beforehand in the DFT code, with the same PAW files. A threshold shift is the vacuum step of a blank, which is the same stack with a layer of HfO₂, less this stack's.", "check_against_measurements": "This method missed its check: for six elements, differences between mean shifts were 0.32 V off, where 0.25 was allowed and predicting no change gives 0.44. That supports a large change's direction, and not its size. The other quantities are unchecked. No measured shift was compared for Ca. Measured with Sr alone, in other stacks: the most negative of five caps of unknown dose (Kirsch et al., Applied Physics Letters, 2008), whose shifts were 0.25 to 0.6 V in size (Sivasubramani et al., VLSI Symposium 2007).", "limits": "There is no silicon channel, gate metal or fixed charge, and the layer was put at the interface by hand. The potentials have no explicit long-range electrostatics. PET-MAD's energies favour large dipoles more than r²SCAN's do, so it probably exaggerates differences between layers. The slab's free faces can set its gap. The melt's height is fixed by an assumed volume for each oxide, which the added thickness mostly repeats.", "note": "This is one small glass. Its step scatters from glass to glass by 0.6 to 1.2 V, depending on the layer, so only the mean of many is a prediction. A state's shares are as the DFT code divides it among the atoms, and another division would give other shares.", "zero_of_the_shifts": "The blank only adds HfO₂ to HfO₂, which should shift nothing, yet its vacuum step lies 0.26 ± 0.05 V from that of the stack with no layer, for an unknown cause. So the zero of these shifts is unsure by about that much, and those from the blank were mostly more negative than the measured ones.", "threshold_shift_of_all_cells_V": {"mean": -0.994, "standard_error": 0.088, "cells": 128, "mean_from_the_stack_with_no_layer": -0.729}, "r2SCAN": {"vacuum_step_hafnia_less_silica_eV": -0.414, "slab_gap_eV": 3.989, "highest_filled_state_shares": {"Si": 0.01, "O": 0.94, "Hf": 0.02, "Ca": 0.02, "Sr": 0.0}, "lowest_empty_state_shares": {"Si": 0.0, "O": 0.39, "Hf": 0.61, "Ca": 0.0, "Sr": 0.0}, "threshold_shift_V": -0.827, "largest_force_left_eV_per_angstrom": 0.077, "dopants": {"Ca": {"effective_coordination_number": 4.79, "oxygen_bond_angstrom": 2.349, "share_of_its_oxygens_on_Si": 0.46, "share_of_its_oxygens_on_Hf": 0.69}, "Sr": {"effective_coordination_number": 5.32, "oxygen_bond_angstrom": 2.537, "share_of_its_oxygens_on_Si": 0.92, "share_of_its_oxygens_on_Hf": 0.17}}, "Si_O_Si_bridges": 41, "oxygens_on_one_Si": 14, "O_O_bonds": 0}, "structure_from_the_learned_potentials": {"cell_angstrom": [10.5, 10.5, 29.0], "elements": "Si Si O O O O Si Si O Si Si Si O O Si O O O O O Si Si Si O Si Si O O Si Si O Si O O O O O Si Si O O O O O O O O O O O Si O Si O O O Si O O O Si O O O O O O O O Si Si O O O O O Hf Hf Hf O O O Hf O O O O O Hf O Hf O Hf O O O O Hf O O Hf O Hf Hf Hf O O Hf Hf O Hf O O O O O Hf O O O O O Hf Hf Hf O Hf O Hf O O O O O O Hf O O O O O Hf O Hf O Ca O O Sr O O Ca O Ca Ca Ca Ca O Sr O", "tags": "1110111010001000001010101001111100010000111001100100101001011110011001011121111112121222212121211222122211121122221211122121211222111122222211211111111111111111", "positions_angstrom": [[2.365, 1.598, 11.111], [8.0, 1.178, 9.319], [1.751, 5.62, 9.64], [2.651, 1.291, 7.364], [4.479, 10.342, 13.609], [7.341, 9.38, 12.534], [3.112, 9.96, 12.856], [8.625, 1.405, 6.255], [6.374, 4.575, 11.294], [2.862, 2.906, 7.295], [1.826, 6.92, 8.648], [10.411, 3.842, 6.205], [2.219, 0.878, 12.613], [6.499, 3.457, 7.528], [7.624, 4.631, 7.572], [4.256, 3.054, 6.373], [7.015, 5.874, 6.748], [8.949, 10.359, 5.832], [2.216, 5.814, 13.506], [7.37, 8.236, 5.706], [8.888, 2.068, 12.036], [3.783, 0.12, 7.402], [2.488, 4.225, 10.092], [3.461, 9.398, 6.371], [7.974, 8.062, 11.883], [7.291, 8.768, 8.913], [8.755, 1.414, 7.898], [6.819, 4.443, 13.876], [7.099, 2.932, 14.416], [7.51, 3.932, 10.371], [7.501, 2.014, 13.015], [3.499, 5.067, 12.835], [2.096, 7.242, 5.501], [6.136, 8.044, 8.023], [7.091, 1.838, 5.769], [3.571, 3.722, 13.756], [9.135, 4.276, 7.118], [0.604, 6.722, 5.989], [6.324, 7.329, 6.559], [3.176, 3.6, 8.753], [10.05, 1.594, 12.961], [8.838, 1.002, 10.722], [7.05, 2.435, 9.808], [7.843, 4.937, 9.136], [9.776, 2.42, 5.623], [7.437, 8.017, 10.308], [1.723, 8.302, 9.52], [1.421, 3.504, 6.788], [3.222, 7.095, 7.824], [9.559, 7.948, 12.001], [3.409, 7.758, 6.346], [8.639, 8.682, 7.954], [6.354, 5.438, 12.682], [4.869, 7.239, 5.837], [3.525, 9.393, 11.321], [10.0, 7.893, 5.724], [8.78, 8.806, 6.305], [1.622, 0.348, 10.233], [7.026, 10.352, 9.16], [4.869, 5.966, 12.989], [9.538, 8.597, 15.722], [7.435, 6.634, 12.583], [1.568, 3.021, 10.768], [5.224, 0.85, 7.177], [3.758, 9.966, 8.863], [7.896, 8.547, 15.823], [3.475, 4.743, 11.249], [0.204, 5.249, 5.368], [0.657, 6.54, 7.606], [2.629, 9.591, 9.962], [5.748, 2.313, 6.656], [8.809, 3.579, 11.337], [9.772, 8.803, 17.385], [5.934, 2.466, 19.92], [7.931, 2.504, 23.626], [6.018, 2.008, 15.157], [5.199, 4.328, 19.366], [1.952, 2.523, 18.196], [5.422, 7.756, 19.469], [0.796, 0.785, 17.913], [2.612, 5.736, 16.318], [2.681, 6.008, 23.62], [10.368, 7.847, 19.308], [10.372, 2.507, 23.569], [8.259, 0.656, 16.428], [7.933, 6.002, 23.622], [2.674, 9.508, 23.624], [10.326, 7.759, 21.613], [9.077, 7.756, 23.199], [1.602, 7.743, 18.072], [6.49, 9.504, 22.099], [0.66, 2.516, 19.908], [9.078, 0.753, 23.201], [8.241, 3.117, 15.557], [7.604, 4.25, 21.81], [1.07, 6.008, 19.972], [2.886, 9.685, 16.314], [3.824, 0.755, 23.199], [5.077, 0.754, 21.615], [7.606, 0.751, 21.813], [2.332, 9.725, 18.139], [5.077, 7.753, 21.612], [3.825, 7.756, 23.196], [3.827, 4.256, 23.201], [10.091, 0.616, 19.56], [6.033, 0.597, 17.695], [0.348, 3.911, 14.611], [1.241, 6.008, 22.093], [7.817, 9.67, 17.868], [6.39, 5.916, 19.981], [6.491, 6.002, 22.098], [7.605, 7.755, 21.811], [5.077, 4.254, 21.616], [10.328, 0.755, 21.614], [6.38, 9.585, 20.003], [10.374, 6.008, 23.566], [2.139, 4.202, 15.109], [3.315, 1.105, 18.667], [8.346, 1.132, 18.854], [2.355, 7.759, 21.805], [2.356, 0.758, 21.808], [9.01, 9.327, 19.612], [6.49, 2.501, 22.099], [7.414, 2.298, 17.363], [1.238, 9.508, 22.094], [4.005, 9.209, 19.142], [5.111, 0.6, 19.455], [10.369, 9.508, 23.569], [1.241, 2.507, 22.096], [2.68, 2.508, 23.625], [9.208, 6.249, 18.994], [1.061, 9.565, 19.952], [9.968, 9.875, 14.812], [6.1, 4.0, 17.645], [5.116, 9.504, 23.567], [9.078, 4.252, 23.197], [5.122, 2.504, 23.573], [5.123, 6.008, 23.572], [7.926, 9.504, 23.632], [2.356, 4.257, 21.81], [4.177, 6.281, 18.849], [10.048, 4.449, 19.432], [10.327, 4.253, 21.611], [2.344, 5.818, 18.28], [3.89, 1.75, 10.78], [4.025, 1.031, 15.546], [6.711, 7.913, 18.011], [3.27, 3.911, 18.915], [10.156, 5.855, 13.27], [10.315, 7.272, 15.228], [0.88, 4.311, 17.922], [7.197, 10.263, 14.574], [8.652, 3.676, 18.314], [2.1, 7.743, 15.266], [0.105, 9.859, 12.649], [7.593, 5.802, 17.525], [10.168, 1.703, 15.28], [2.348, 2.496, 16.217], [5.686, 0.486, 11.463], [2.054, 8.937, 13.428]]}, "structure_after_r2SCAN": {"cell_angstrom": [10.5, 10.5, 29.0], "elements": "Si Si O O O O Si Si O Si Si Si O O Si O O O O O Si Si Si O Si Si O O Si Si O Si O O O O O Si Si O O O O O O O O O O O Si O Si O O O Si O O O Si O O O O O O O O Si Si O O O O O Hf Hf Hf O O O Hf O O O O O Hf O Hf O Hf O O O O Hf O O Hf O Hf Hf Hf O O Hf Hf O Hf O O O O O Hf O O O O O Hf Hf Hf O Hf O Hf O O O O O O Hf O O O O O Hf O Hf O Ca O O Sr O O Ca O Ca Ca Ca Ca O Sr O", "tags": "1110111010001000001010101001111100010000111001100100101001011110011001011121111112121222212121211222122211121122221211122121211222111122222211211111111111111111", "positions_angstrom": [[2.413, 1.61, 11.137], [7.998, 1.175, 9.309], [1.733, 5.614, 9.63], [2.651, 1.291, 7.364], [4.54, 10.277, 13.62], [7.352, 9.383, 12.456], [3.163, 9.936, 12.855], [8.625, 1.405, 6.255], [6.4, 4.561, 11.293], [2.862, 2.906, 7.295], [1.826, 6.92, 8.648], [10.411, 3.842, 6.205], [2.32, 0.887, 12.635], [6.499, 3.457, 7.528], [7.624, 4.631, 7.572], [4.256, 3.054, 6.373], [7.015, 5.874, 6.748], [8.949, 10.359, 5.832], [2.207, 5.776, 13.345], [7.37, 8.236, 5.706], [8.923, 2.041, 11.995], [3.783, 0.12, 7.402], [2.511, 4.239, 10.084], [3.461, 9.398, 6.371], [7.981, 8.052, 11.836], [7.291, 8.768, 8.913], [8.755, 1.414, 7.898], [6.83, 4.435, 13.861], [7.107, 2.899, 14.343], [7.527, 3.919, 10.364], [7.522, 2.013, 12.939], [3.538, 5.077, 12.735], [2.096, 7.242, 5.501], [6.136, 8.044, 8.023], [7.091, 1.838, 5.769], [3.604, 3.693, 13.577], [9.135, 4.276, 7.118], [0.604, 6.722, 5.989], [6.324, 7.329, 6.559], [3.176, 3.6, 8.753], [10.087, 1.517, 12.883], [8.865, 0.996, 10.674], [7.052, 2.432, 9.796], [7.843, 4.937, 9.136], [9.776, 2.42, 5.623], [7.419, 7.977, 10.278], [1.738, 8.305, 9.524], [1.421, 3.504, 6.788], [3.222, 7.095, 7.824], [9.566, 7.932, 11.89], [3.409, 7.758, 6.346], [8.639, 8.682, 7.954], [6.373, 5.438, 12.669], [4.869, 7.239, 5.837], [3.589, 9.409, 11.305], [10.0, 7.893, 5.724], [8.78, 8.806, 6.305], [1.648, 0.352, 10.275], [7.026, 10.352, 9.16], [4.892, 5.985, 12.964], [9.474, 8.471, 15.525], [7.456, 6.63, 12.557], [1.621, 3.047, 10.82], [5.224, 0.85, 7.177], [3.758, 9.966, 8.863], [7.834, 8.451, 15.597], [3.57, 4.807, 11.14], [0.204, 5.249, 5.368], [0.657, 6.54, 7.606], [2.648, 9.593, 9.977], [5.748, 2.313, 6.656], [8.851, 3.564, 11.299], [9.676, 8.637, 17.196], [5.838, 2.318, 19.644], [7.815, 2.359, 23.381], [5.999, 1.99, 15.064], [5.098, 4.201, 19.122], [1.846, 2.391, 17.978], [5.313, 7.608, 19.222], [0.689, 0.653, 17.671], [2.512, 5.582, 16.11], [2.565, 5.863, 23.375], [10.27, 7.687, 19.072], [10.256, 2.362, 23.324], [8.163, 0.525, 16.231], [7.817, 5.857, 23.376], [2.558, 9.362, 23.379], [10.21, 7.614, 21.367], [8.961, 7.611, 22.954], [1.516, 7.598, 17.837], [6.374, 9.358, 21.854], [0.568, 2.359, 19.683], [8.962, 0.608, 22.956], [8.246, 3.043, 15.483], [7.487, 4.105, 21.564], [0.966, 5.869, 19.737], [2.862, 9.525, 16.138], [3.708, 0.61, 22.954], [4.96, 0.609, 21.369], [7.49, 0.606, 21.568], [2.235, 9.58, 17.931], [4.961, 7.608, 21.367], [3.708, 7.612, 22.951], [3.711, 4.111, 22.956], [9.984, 0.464, 19.325], [5.89, 0.434, 17.423], [0.305, 3.82, 14.347], [1.125, 5.864, 21.848], [7.719, 9.502, 17.666], [6.283, 5.785, 19.741], [6.375, 5.858, 21.853], [7.488, 7.61, 21.566], [4.96, 4.109, 21.371], [10.212, 0.61, 21.368], [6.287, 9.439, 19.739], [10.257, 5.863, 23.321], [2.086, 4.064, 14.879], [3.253, 0.973, 18.339], [8.214, 0.938, 18.648], [2.238, 7.614, 21.56], [2.24, 0.613, 21.563], [8.911, 9.168, 19.396], [6.374, 2.356, 21.854], [7.308, 2.154, 17.198], [1.122, 9.363, 21.849], [3.888, 9.084, 18.964], [5.007, 0.45, 19.218], [10.252, 9.363, 23.324], [1.125, 2.362, 21.851], [2.563, 2.362, 23.38], [9.119, 6.096, 18.726], [0.952, 9.43, 19.712], [10.047, 9.752, 14.718], [5.999, 3.884, 17.411], [4.999, 9.358, 23.322], [8.962, 4.107, 22.952], [5.005, 2.358, 23.328], [5.007, 5.862, 23.327], [7.81, 9.359, 23.387], [2.239, 4.112, 21.564], [4.077, 6.139, 18.591], [9.946, 4.305, 19.214], [10.211, 4.108, 21.366], [2.239, 5.663, 18.053], [3.916, 1.767, 10.722], [4.042, 0.925, 15.637], [6.589, 7.758, 17.753], [3.165, 3.773, 18.688], [10.152, 5.759, 13.038], [10.211, 7.126, 15.026], [0.757, 4.151, 17.695], [6.93, 10.151, 14.485], [8.518, 3.495, 18.205], [2.002, 7.618, 15.112], [0.128, 9.8, 12.566], [7.513, 5.661, 17.247], [10.152, 1.553, 15.206], [2.246, 2.368, 15.997], [5.698, 0.522, 11.427], [2.079, 8.895, 13.326]]}, "run_times": ["melt and quench of 2 cells with the learned potential PET-MAD, 64 runs (160 atoms): 1,913 to 5,039 s each on 4 vCPUs (AMD EPYC, Intel Xeon).", "r²SCAN relaxation, 128 runs (160 atoms): 140 to 830 s each on 16 vCPUs (AMD EPYC, Intel Xeon).", "HSE06 single point, 4 runs (160 atoms): 437 to 638 s each on 16 vCPUs (AMD EPYC)."]}